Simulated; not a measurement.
{"formula": "SiP2", "space_group": "Pa-3", "property": "relaxed structure and ground state", "method": {"name": "SCAN", "program": "VASP 6.6.1", "in_general": "The crystal is relaxed with density functional theory in VASP, a plane-wave PAW code, using SCAN, a meta-GGA functional, with spin. DFT starts from a learned potential's guess (PET-MAD or PET-OMat) where that lies near the starting structure, and from the starting structure too where the guess goes far. A few collinear magnetic orders are tried wherever a moment survives, and the relaxation keeps the starting symmetry unless such an order lowers it. All this is at 0 K, for perfectly ordered crystals, without zero-point energy, spin–orbit coupling, a Hubbard U or long-range dispersion forces. VASP gives the energies, forces and stresses, and our own optimiser moves the atoms and the cell, with the stress corrected for the finite cutoff."}, "structure": {"cell": {"a": 5.708}, "sites": [["Si", "4a", 0, 0, 0], ["P", "8c", 0.3914, 0.3914, 0.3914]], "relaxed_in": "SCAN", "starting_structure": "a measured one from the Crystallography Open Database", "before_relaxation": {"space_group": "Pa-3", "cell": {"a": 5.691}, "sites": [["Si", "4a", 0, 0, 0], ["P", "8c", 0.3906, 0.3906, 0.3906]]}}, "values": {"volume_Å3_per_atom": 15.5, "density_g_per_cm3": 3.21, "formation_energy_eV_per_atom": -0.145, "band_gap_eV": 0.0, "magnetic_order": "none"}, "measured": ["Measured at an unlisted temperature: a = 5.691 Å (Zeitschrift für Kristallographie 167, 1, 1984; COD 8104412). The relaxed volume is 0.9% larger. In the measured cell, the relaxed fractional coordinates put every atom within 0.01 Å of its measured place."], "notes_on_the_results": {"notes": ["Relaxed SiP₂: space group Pa-3, 12 atoms in the primitive cell, 15.50 Å³ per atom, 3.21 g/cm³", "Neighbours: Si has 6 P at 2.40 Å [SiP₆ octahedron, angles 86 to 94°]. P has 1 P at 2.15 Å and 3 Si at 2.40 Å.", "Formation energy: −0.145 eV per atom, from Si (space group Fd-3m) and black P (space group Cmce; measured enthalpies usually start from red P or else from white P, which lies higher).", "Magnetism: no moments survive from a start with parallel spins.", "Band gap (SCAN): none, as the valence and conduction bands overlap, by at least 0.56 eV. The density of states at the Fermi level, averaged over about 0.1 eV, is 0.12 per eV per atom."]}, "run_times": {"this_calculation": ["VASP, SCAN single point, 2 runs (12 atoms): 52 s (32 k-points, spin-polarised, light settings) and 72 s (250 k-points) on 4 vCPUs (Intel Xeon).", "The learned potential PET-OMat, finite-difference Hessian to precondition DFT's relaxation (12 atoms): 11 s on 4 vCPUs (AMD EPYC).", "VASP, SCAN relaxation (12 atoms, 108 k-points, 3 steps): 2.3 min on 4 vCPUs (Intel Xeon).", "VASP, SCAN single point with band energies (12 atoms, 250 k-points, bands at 193 k-points): 9.7 min on 4 vCPUs (Intel Xeon).", "Together these used 57 vCPU-minutes."]}}